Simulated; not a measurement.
{"formula": "TmAlB4", "space_group": "Pbam", "property": "optical response and colour of a metal", "method": {"name": "r²SCAN", "program": "our DFT code", "known_error": "In our tests on 21 metals, its reflectance near 633 nm missed the measured one by 4 percentage points in the median, but by 19 to 28 in copper, TiN and AuAl₂, and in an earlier test by 38 in VN."}, "notes": ["The spectrum is that of independent particles, without local fields or spin–orbit coupling. The free electrons' damping isn't calculated, but taken as 0.1 eV. The transitions between bands are smeared by 0.1 eV, and their lifetimes, which would smooth peaks and dips, are left out.", "The 4f electrons of Tm are held in the core, so every transition from or to them is missing.", "The lowest plasmon is taken as the first energy at which ε₁ rises through zero with an ε₂ under 2, or under 5 if that zero is sharp. The strongest peak of energy loss can lie far higher. Over 8 eV ε₁ often grazes zero, so the plasmon can be many eV wide, and another zero could have counted. Its energy hasn't been tested against measurement.", "The remaining notes are on the crystal's structure and ground state.", "Tm is calculated as trivalent, with its 4f electrons held in the core, so their moment and levels are left out. Its PAW file is pslibrary's, regenerated with an added f projector that was set by agreement with VASP."], "structure": {"cell": {"a": 5.906, "b": 11.448, "c": 3.515}, "sites": [["Tm", "4g", 0.1294, 0.1502, 0], ["Al", "4g", 0.1378, 0.4102, 0], ["B", "4h", 0.0262, 0.693, 0.5], ["B", "4h", 0.1142, 0.5473, 0.5], ["B", "4h", 0.133, 0.9693, 0.5], ["B", "4h", 0.2095, 0.8126, 0.5]], "relaxed_in": "r²SCAN", "starting_structure": "a calculated one from the Materials Project"}, "values": {"unscreened_plasma_energy_of_free_electrons_eV": 4.19, "least_unscreened_plasma_energy_over_polarisations_eV": 3.28, "polarisation_of_plasmon_and_onset": "along c", "lowest_plasmon_eV": 19.94, "interband_onset_eV": null, "reflectance_percent": {"450 nm": 42, "550 nm": 45, "633 nm": 49, "650 nm": 49}, "permittivity_at_633_nm": {"ε1": -0.64, "ε2": 9.8}, "interband_ε2": {"0.5 eV": 80, "0.75 eV": 44, "1 eV": 25, "1.25 eV": 17, "1.5 eV": 14, "2 eV": 9.5, "3 eV": 11, "5 eV": 9.1}, "plasmonic_quality_−ε1/ε2_at_633_nm": 0.06, "colour_CIELAB": {"L*": 73, "a*": 2, "b*": 4, "C*": 4}, "sunlight_absorbed_by_an_opaque_piece_percent": 46, "daylight_through_a_10_nm_film_percent": 37, "width_of_hyperbolic_range_eV": 0.06, "absorption_of_a_small_sphere_in_water_um2_per_um3": {"400 to 700 nm": 17, "700 to 1350 nm": 6.3}, "mean_interband_ε2_from_800_to_2500_nm": 31}, "ground_state": {"method": "r²SCAN", "program": "our DFT code", "energy_above_hull_meV_per_atom": 0, "magnetic_order_without_4f_moments": "none"}, "notes_on_the_results": {"notes": ["A reflectance is a flat surface's at normal incidence, and the colour is that of its mirror reflection in daylight. They and ε are means over polarisations. The film is free-standing, and the sunlight is AM1.5G. The sphere is far smaller than the wavelength, and a value for a range is a mean over photon energy.", "The crystal is so anisotropic that the film is calculated from the whole tensor of ε, and not from its mean. The film's value is the daylight that passes through flat grains which are much wider than the wavelength, averaged over all their orientations, for unpolarised light that falls face on. A single crystal 10 nm thick would pass 32 to 41%, depending on its orientation. A film whose grains are far smaller than its thickness would pass 38%, by Bruggeman's effective medium. We haven't tested either model of the grains against a measured film, and grains of a size between them can give a value outside both.", "The free electrons' plasma energy is 4.19 eV (3.4 along a, 3.3 along b and 5.5 along c). The plasmon is given for light polarised along c, where the crystal conducts best. That polarisation's ε₁ first rises through zero at 3.92 eV, but with an ε₂ of 6.4 that is too damped to count as a plasmon. The lowest zero that is sharp, or has little loss, is the plasmon at 19.94 eV.", "Up to 8 eV, the mean ε₂ of the transitions between bands has a local peak of 11 at 3.4 eV. For light polarised along c, the ε₂ of the transitions between bands is already over 1 at 0.3 eV, the lowest energy that is looked at, so no onset is given. A clear window, in which it stays under 1 just above the plasmon, is looked for only where the plasmon lies under 5 eV.", "At 633 nm, by axis, ε is 5.9 + 7.8i along a, 6.1 + 12i along b and −14 + 10i along c. Depending on the polarisation, it reflects 32% along a, 39% along b and 75% along c, a contrast of 44 points by the unrounded values.", "The absorption of a small sphere of it in water has no strong, clear peak between 0.5 and 5 eV, but rises to 39 μm² per μm³ by 5 eV. The sphere's plasmon needs ε₁ near −3.5 and a small ε₂.", "From 2.14 eV to 2.20 eV the crystal is hyperbolic: ε₁ is negative for one polarisation and positive for another, and in both larger in size than ε₂. The loss matters least at 2.18 eV, where ε is 8.2 + 8.0i along a, 5.4 + 12i along b and −9.0 + 8.6i along c. Its lower end is set by the positive ε₁, and just beyond it ε is 7.8 + 7.9i along a. Its upper end is set by the negative ε₁, and just beyond it ε is −8.5 + 8.6i along c."]}, "run_times": {"this_property": ["Our DFT code, r²SCAN single point with independent-particle optics (24 atoms, 252 k-points, 101 empty bands): 11 min on 16 vCPUs (AMD EPYC)."]}}